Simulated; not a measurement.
{"subject": "A step of wet etching: the Ge–O bond of Ge(OH)₃–OGe(OH)₃, attacked in water by HF, with no further water molecules", "context": "The cluster is a free molecule that stands for one site of GeO₂, with no lattice to hold it. The etchant is met in dilute HF. Clusters and etchants are crossed systematically, so this needn't be a workable etch, and one step's rate isn't a film's etch rate.", "cluster_smiles": "[OH][Ge]([OH])([OH])[O:2][Ge:1]([OH])([OH])[OH]", "etchant_smiles": "[FH:3]", "numbered_atoms": "1 is the centre, 2 leaves it, and 3 or an atom like it attacks. Protons on N, O, S and halogens are free to move, so the names are of the starting forms.", "total_charge": 0, "method": {"search": "A learned potential (OrbMol-v2), with a correction for the solvent that we fitted to DFT, searched at random for the complexes, intermediates and saddles, with protons passing directly or by way of the other molecules. It kept only paths on which the named etchant breaks the named bond, though a water may bind the centre too, and which leave the cluster's other bonds whole. So an attack by another of the molecules, on another bond or on a capping group may be faster. Most of that search ran on a quicker network that we taught to copy the potential, which then refined the lowest. All structures are closed shells, so no path by way of radicals, or of the solid's own electrons and holes, was searched.", "structures_and_vibrations": "B3LYP-D4 in PySCF, in a C-PCM continuum of water with SMD's radii (but at least 2 Å for metals), then converged the lowest candidates, followed each saddle downhill to both its ends by relaxations in short steps, and gave the vibrations, by differences of its forces. Its basis is def2-SVP on H to F, and def2-TZVP on heavier atoms without the main groups' f functions, with diffuse functions on N, chalcogens and halogens. Every structure, vibration and energy here is from DFT or beyond. ", "energies": "Final energies are single points by PySCF, in the def2-TZVPD basis with density fitting, in SMD's continuum of water at 25 °C, with SMD18's radii for Br and I and at least 2 Å for each metal. Elements past Kr have def2's scalar-relativistic core potentials, and there is no other relativity, no spin–orbit coupling and no counterpoise correction. The second continuum is C-PCM, with 1.2 times the van der Waals radii (1.32 Å for H, and at least 2.4 Å for metals) and no surface tensions. The values in a vacuum are on the same structures. There most ions with two or more negative charges don't bind their last electrons, which only the basis holds in. CCSD(T) is a composite estimate of its basis limit in a vacuum, with ωB97M-V's solvation energy added: Hartree–Fock in quadruple zeta, MP2's correlation extrapolated from triple and quadruple zeta (both by PySCF), and Psi4's DLPNO-CCSD(T) less its local MP2 in triple zeta, with its normal cut-offs, but for a tight one on pairs and looser ones on triples. The bases are jun-cc-pV(n+d)Z for H, B to F and Al to Cl, cc-pwCVnZ for the d block, and aug-cc-pwCVnZ less its highest diffuse shell for the heavier p block, with core potentials from Cu on. The d block's outer cores and the heavier p block's d shells are correlated, and other cores are frozen. On 14 small reactions of ours, the local approximation was 0.014 eV (0.6% of their mean size) from canonical CCSD(T) on average, and at most 0.04 eV (3%), and bound every complex a little too weakly.", "charges_and_bond_orders": "Charges, Wiberg's bond orders (both in intrinsic atomic orbitals) and frontier levels are ωB97M-V's in SMD. Atoms are numbered by their lines in that point's own structure, and angles are in degrees.", "free_energies": "A free energy adds to each method's energy the zero-point and thermal terms of a rigid rotor and harmonic oscillator, with Grimme's free-rotor entropy for soft modes, at 1 mol/L. Each state is the lowest arrangement that was found for it, with no symmetry number or entropy of conformers, so values are for one bond. Changes of conformer and of hydrogen bonds, the moves of protons away from an intermediate's centre or within the reactants' and products' complexes, and a metal's uptake of water are all taken to be fast.", "barriers_and_rates": "The barrier is the largest rise in free energy along the path, from the separate reactants, their complex, or any intermediate that is reached before that rise's top. B3LYP-D4, with estimated thermal terms, judges which minima off the path are so reached. But where such a minimum seemed deep enough to raise the barrier, and its way in lay within about 30 kJ/mol of that top, ωB97M-V at 25 °C settles it for all methods. Every method's barrier is along the path that is lowest by ωB97M-V, which needn't be its own lowest. Rates are Eyring's, with no tunnelling or recrossing. The continuum is that of pure water at 25 °C at every temperature, which is a rough stand-in for a hot or concentrated bath, and its own entropy is counted in the energy. Bringing molecules together costs a gas's entropy here, so a barrier from the separate reactants probably grows too fast with temperature, by roughly 15 kJ/mol in 100 K, and these rates give no reliable activation energy."}, "known_errors": "These calculations missed their check against measurements, in every method. On 31 measured rates of molecules in water, ωB97M-V's barriers are 13 kJ/mol (17%) off on average, which is over a hundredfold in rate. It orders 49 of 53 clearly different pairs of molecules' rates rightly, but its differences are about as far off as the measured ones are large. Against 19 etch rates of Si, Ge and their compounds, each taken as one site's barrier, it's 27 kJ/mol (30%) off, and orders only 16 of 21 clear pairs rightly, so it doesn't predict selectivities. Its 22 activation energies are 30 kJ/mol (51%) too low on average. No molecule tested an oxidation, fluoride's attack on Si, or any bond of Si or Ge but Si–O, and nothing tested HfO₂, ZrO₂, a low-k film or any III–V compound but AlN. In our own tests, three new searches in place of the one, with an earlier and less thorough way of following them up, moved 102 barriers by 4 kJ/mol (6%) on average, 13 of them by over 10, and by at most 26. Converging and vibrating the structures again in a triple-zeta basis on every atom moved 21 smaller cases' barriers by 1.2 kJ/mol (1.4%) on average, and by at most 4. The forces leave out the grid's response. Adding it, on a finer grid, moved 34 structures' free energies by 0.3 kJ/mol on average (0.4% of a typical barrier), and by at most 3.", "separate_reactants": {"about": "The zero of every level is the cluster alone at 1 mol/L, and the etchant together with its waters at 1 mol/L, each in the continuum.", "cluster": {"centre": "Ge6", "centre's_charge": 1.8, "centre's_neighbours": [{"atoms": "Ge6–O5", "group": "O(Ge), which leaves", "length_ang": 1.78, "bond_order": 0.73, "charge": -0.94, "hydrogen_bonds_accepted": 0}, {"atoms": "Ge6–O7", "group": "OH", "length_ang": 1.769, "bond_order": 0.79, "charge": -0.87, "hydrogen_bonds_accepted": 0, "angle_from_the_leaving_atom": 110}, {"atoms": "Ge6–O8", "group": "OH", "length_ang": 1.774, "bond_order": 0.78, "charge": -0.88, "hydrogen_bonds_accepted": 0, "angle_from_the_leaving_atom": 110}, {"atoms": "Ge6–O9", "group": "OH", "length_ang": 1.768, "bond_order": 0.79, "charge": -0.87, "hydrogen_bonds_accepted": 0, "angle_from_the_leaving_atom": 111}], "highest_filled_eV": -11.494, "lowest_empty_eV": 0.254}, "etchant_with_its_waters": {"molecules": "HF", "highest_filled_eV": -14.328}}, "mechanism": "associative: the centre takes a new group, and the bond breaks afterwards", "lowest_path_found": [{"point": "the reactants' complex", "molecules": "Ge₂H₆O₇ + HF", "free_energy_at_25_C_kJ_per_mol": {"ωB97M-V": -0.5, "PBE0-D3(BJ)": -3.8, "r²SCAN-D4": -6.3, "LC-ωPBE-D3(BJ)": 0.8, "ωB97M-V in C-PCM": 2.2}, "energy_without_thermal_terms_by_ωB97M-V_kJ_per_mol": -40.7, "centre": "Ge6", "centre's_charge": 1.81, "centre's_neighbours": [{"atoms": "Ge6–O5", "group": "O(Ge), which leaves", "length_ang": 1.769, "bond_order": 0.76, "charge": -0.94, "hydrogen_bonds_accepted": 0}, {"atoms": "Ge6–O7", "group": "OH", "length_ang": 1.765, "bond_order": 0.8, "charge": -0.87, "hydrogen_bonds_accepted": 0, "angle_from_the_leaving_atom": 112}, {"atoms": "Ge6–O8", "group": "OH", "length_ang": 1.76, "bond_order": 0.82, "charge": -0.85, "hydrogen_bonds_accepted": 0, "angle_from_the_leaving_atom": 113}, {"atoms": "Ge6–O9", "group": "OH", "length_ang": 1.799, "bond_order": 0.69, "charge": -0.8, "hydrogen_bonds_accepted": 1, "angle_from_the_leaving_atom": 103}]}, {"point": "saddle 1", "what": "Between the two ends of its descents, Ge6–F10 forms and H17 moves from F10 to O7.", "unstable_mode_per_cm": "79i", "that_mode_mostly_changes": ["F10–H17", "Ge6–F10"], "free_energy_at_25_C_kJ_per_mol": {"ωB97M-V": 48.3, "PBE0-D3(BJ)": 57.3, "r²SCAN-D4": 41.2, "LC-ωPBE-D3(BJ)": 56.4, "ωB97M-V in C-PCM": 60.2}, "energy_without_thermal_terms_by_ωB97M-V_kJ_per_mol": -2.6, "centre": "Ge6", "centre's_charge": 1.81, "centre's_neighbours": [{"atoms": "Ge6–O5", "group": "O(Ge), which leaves", "length_ang": 1.742, "bond_order": 0.85, "charge": -0.92, "hydrogen_bonds_accepted": 0}, {"atoms": "Ge6–O7", "group": "OH₂", "length_ang": 1.926, "bond_order": 0.47, "charge": -0.64, "hydrogen_bonds_accepted": 0, "angle_from_the_leaving_atom": 109}, {"atoms": "Ge6–O8", "group": "OH", "length_ang": 1.752, "bond_order": 0.83, "charge": -0.84, "hydrogen_bonds_accepted": 0, "angle_from_the_leaving_atom": 123}, {"atoms": "Ge6–O9", "group": "OH", "length_ang": 1.755, "bond_order": 0.83, "charge": -0.84, "hydrogen_bonds_accepted": 0, "angle_from_the_leaving_atom": 113}, {"atoms": "Ge6–F10", "group": "F(Ge)", "length_ang": 2.539, "bond_order": 0.09, "charge": -0.64, "hydrogen_bonds_accepted": 0, "angle_from_the_leaving_atom": 70}], "other_changing_bonds": [{"atoms": "F10–H17", "length_ang": 1.906, "bond_order": 0.05}]}, {"point": "intermediate 1", "what": "an adduct", "molecules": "Ge₂H₇O₇F", "free_energy_at_25_C_kJ_per_mol": {"ωB97M-V": -10.6, "PBE0-D3(BJ)": -6.3, "r²SCAN-D4": -16.8, "LC-ωPBE-D3(BJ)": -6.2, "ωB97M-V in C-PCM": -9.9}, "energy_without_thermal_terms_by_ωB97M-V_kJ_per_mol": -60.2, "centre": "Ge6", "centre's_charge": 1.79, "centre's_neighbours": [{"atoms": "Ge6–O5", "group": "O(Ge), which leaves", "length_ang": 1.785, "bond_order": 0.71, "charge": -0.94, "hydrogen_bonds_accepted": 0}, {"atoms": "Ge6–O7", "group": "OH", "length_ang": 1.782, "bond_order": 0.77, "charge": -0.87, "hydrogen_bonds_accepted": 0, "angle_from_the_leaving_atom": 117}, {"atoms": "Ge6–O8", "group": "OH₂", "length_ang": 2.139, "bond_order": 0.31, "charge": -0.7, "hydrogen_bonds_accepted": 0, "angle_from_the_leaving_atom": 90}, {"atoms": "Ge6–O9", "group": "OH", "length_ang": 1.78, "bond_order": 0.76, "charge": -0.87, "hydrogen_bonds_accepted": 0, "angle_from_the_leaving_atom": 117}, {"atoms": "Ge6–F10", "group": "F", "length_ang": 1.811, "bond_order": 0.54, "charge": -0.62, "hydrogen_bonds_accepted": 0, "angle_from_the_leaving_atom": 95}]}, {"point": "saddle 2", "what": "Between the two ends of its descents, Ge6–O5 breaks and H15 moves from O8 to O5.", "unstable_mode_per_cm": "1269i", "that_mode_mostly_changes": ["O5–H15", "O8–H15"], "free_energy_at_25_C_kJ_per_mol": {"ωB97M-V": 63.2, "PBE0-D3(BJ)": 59.5, "r²SCAN-D4": 47.1, "LC-ωPBE-D3(BJ)": 64.6, "ωB97M-V in C-PCM": 64.1}, "energy_without_thermal_terms_by_ωB97M-V_kJ_per_mol": 27.4, "centre": "Ge6", "centre's_charge": 1.81, "centre's_neighbours": [{"atoms": "Ge6–O5", "group": "O(Ge), which leaves", "length_ang": 2.065, "bond_order": 0.37, "charge": -0.9, "hydrogen_bonds_accepted": 1}, {"atoms": "Ge6–O7", "group": "OH", "length_ang": 1.775, "bond_order": 0.78, "charge": -0.86, "hydrogen_bonds_accepted": 0, "angle_from_the_leaving_atom": 91}, {"atoms": "Ge6–O8", "group": "OH₂", "length_ang": 1.895, "bond_order": 0.54, "charge": -0.75, "hydrogen_bonds_accepted": 0, "angle_from_the_leaving_atom": 69}, {"atoms": "Ge6–O9", "group": "OH", "length_ang": 1.763, "bond_order": 0.81, "charge": -0.87, "hydrogen_bonds_accepted": 0, "angle_from_the_leaving_atom": 97}, {"atoms": "Ge6–F10", "group": "F", "length_ang": 1.794, "bond_order": 0.56, "charge": -0.61, "hydrogen_bonds_accepted": 0, "angle_from_the_leaving_atom": 161}], "other_changing_bonds": [{"atoms": "O5–H15", "length_ang": 1.249, "bond_order": 0.37}, {"atoms": "O8–H15", "length_ang": 1.195, "bond_order": 0.43}], "other_imaginary_modes_counted_as_real_per_cm": ["10i"]}, {"point": "the products' complex", "molecules": "GeH₄O₄ + GeH₃O₃F", "free_energy_at_25_C_kJ_per_mol": {"ωB97M-V": -3.8, "PBE0-D3(BJ)": -6.3, "r²SCAN-D4": -10.9, "LC-ωPBE-D3(BJ)": -0.7, "ωB97M-V in C-PCM": 5.8}, "energy_without_thermal_terms_by_ωB97M-V_kJ_per_mol": -53.7, "centre": "Ge6", "centre's_charge": 1.85, "centre's_neighbours": [{"atoms": "Ge6–O5", "group": "OH(Ge), which leaves", "length_ang": 3.667, "bond_order": 0, "charge": -0.84, "hydrogen_bonds_accepted": 1}, {"atoms": "Ge6–O7", "group": "OH", "length_ang": 1.762, "bond_order": 0.8, "charge": -0.87, "hydrogen_bonds_accepted": 0}, {"atoms": "Ge6–O8", "group": "OH", "length_ang": 1.778, "bond_order": 0.76, "charge": -0.84, "hydrogen_bonds_accepted": 1}, {"atoms": "Ge6–O9", "group": "OH", "length_ang": 1.756, "bond_order": 0.81, "charge": -0.87, "hydrogen_bonds_accepted": 0}, {"atoms": "Ge6–F10", "group": "F", "length_ang": 1.75, "bond_order": 0.65, "charge": -0.56, "hydrogen_bonds_accepted": 0}]}], "barrier": {"at_25_C_kJ_per_mol": {"ωB97M-V": 73.8, "PBE0-D3(BJ)": 65.8, "r²SCAN-D4": 63.9, "LC-ωPBE-D3(BJ)": 70.7, "ωB97M-V in C-PCM": 74.0}, "range_over_the_methods_kJ_per_mol": 10.1, "that_range_as_percent_of_ωB97M-V's_barrier": 14, "by_ωB97M-V_it_runs": "from intermediate 1 to saddle 2", "its_parts_by_ωB97M-V_kJ_per_mol": {"energy_in_a_vacuum": 89.7, "the_continuum": -2.1, "zero_point_energy": -13.0, "thermal_enthalpy": -1.3, "minus_T_times_entropy": 0.5}, "the_same_rise_by_the_structures'_B3LYP-D4_kJ_per_mol": 69.2}, "rates": [{"celsius": 25, "barrier_by_ωB97M-V_kJ_per_mol": 73.8, "log10_of_the_rate_per_second_with_1_mol_per_L_of_etchant": {"ωB97M-V": -0.1, "PBE0-D3(BJ)": 1.3, "r²SCAN-D4": 1.6, "LC-ωPBE-D3(BJ)": 0.4, "ωB97M-V in C-PCM": -0.2}, "log10_of_the_dilute_rate_constant_from_the_separate_reactants_by_ωB97M-V_L_per_mol_s": 1.7}, {"celsius": 80, "barrier_by_ωB97M-V_kJ_per_mol": 74.0, "log10_of_the_rate_per_second_with_1_mol_per_L_of_etchant": {"ωB97M-V": 1.9, "PBE0-D3(BJ)": 3.1, "r²SCAN-D4": 3.4, "LC-ωPBE-D3(BJ)": 2.3, "ωB97M-V in C-PCM": 1.9}}], "another_path": {"mechanism": "associative: the centre takes a new group, and the bond breaks afterwards", "points": ["the reactants' complex", {"point": "saddle 3", "what": "Between the two ends of its descents, Ge6–F10 forms and H17 moves from F10 to O5.", "unstable_mode_per_cm": "379i", "that_mode_mostly_changes": ["F10–H17", "O5–H17"], "free_energy_at_25_C_kJ_per_mol": {"ωB97M-V": 71.5, "PBE0-D3(BJ)": 70.0, "r²SCAN-D4": 60.6, "LC-ωPBE-D3(BJ)": 72.9, "ωB97M-V in C-PCM": 74.1}, "energy_without_thermal_terms_by_ωB97M-V_kJ_per_mol": 32.6, "centre": "Ge6", "centre's_charge": 1.8, "centre's_neighbours": [{"atoms": "Ge6–O5", "group": "OH(Ge), which leaves", "length_ang": 1.862, "bond_order": 0.54, "charge": -0.81, "hydrogen_bonds_accepted": 0}, {"atoms": "Ge6–O7", "group": "OH", "length_ang": 1.764, "bond_order": 0.81, "charge": -0.85, "hydrogen_bonds_accepted": 0, "angle_from_the_leaving_atom": 115}, {"atoms": "Ge6–O8", "group": "OH", "length_ang": 1.788, "bond_order": 0.73, "charge": -0.84, "hydrogen_bonds_accepted": 1, "angle_from_the_leaving_atom": 98}, {"atoms": "Ge6–O9", "group": "OH", "length_ang": 1.763, "bond_order": 0.81, "charge": -0.85, "hydrogen_bonds_accepted": 0, "angle_from_the_leaving_atom": 111}, {"atoms": "Ge6–F10", "group": "F", "length_ang": 2.318, "bond_order": 0.19, "charge": -0.67, "hydrogen_bonds_accepted": 1, "angle_from_the_leaving_atom": 64}], "other_changing_bonds": [{"atoms": "O5–H17", "length_ang": 1.086, "bond_order": 0.54}, {"atoms": "F10–H17", "length_ang": 1.331, "bond_order": 0.26}]}, {"point": "intermediate 2", "what": "an adduct", "molecules": "Ge₂H₇O₇F", "free_energy_at_25_C_kJ_per_mol": {"ωB97M-V": -1.8, "PBE0-D3(BJ)": 2.5, "r²SCAN-D4": -7.3, "LC-ωPBE-D3(BJ)": 2.6, "ωB97M-V in C-PCM": 2.8}, "energy_without_thermal_terms_by_ωB97M-V_kJ_per_mol": -48.3, "centre": "Ge6", "centre's_charge": 1.8, "centre's_neighbours": [{"atoms": "Ge6–O5", "group": "OH(Ge), which leaves", "length_ang": 2.137, "bond_order": 0.3, "charge": -0.79, "hydrogen_bonds_accepted": 0}, {"atoms": "Ge6–O7", "group": "OH", "length_ang": 1.78, "bond_order": 0.76, "charge": -0.87, "hydrogen_bonds_accepted": 0, "angle_from_the_leaving_atom": 82}, {"atoms": "Ge6–O8", "group": "OH", "length_ang": 1.779, "bond_order": 0.77, "charge": -0.86, "hydrogen_bonds_accepted": 0, "angle_from_the_leaving_atom": 88}, {"atoms": "Ge6–O9", "group": "OH", "length_ang": 1.793, "bond_order": 0.72, "charge": -0.84, "hydrogen_bonds_accepted": 1, "angle_from_the_leaving_atom": 83}, {"atoms": "Ge6–F10", "group": "F", "length_ang": 1.811, "bond_order": 0.55, "charge": -0.62, "hydrogen_bonds_accepted": 0, "angle_from_the_leaving_atom": 178}]}, {"point": "saddle 4", "what": "Between the two ends of its descents, Ge6–O5 breaks.", "unstable_mode_per_cm": "31i", "that_mode_mostly_changes": ["O5–Ge6"], "free_energy_at_25_C_kJ_per_mol": {"ωB97M-V": -0.3, "PBE0-D3(BJ)": 2.0, "r²SCAN-D4": -5.3, "LC-ωPBE-D3(BJ)": 3.9, "ωB97M-V in C-PCM": 1.6}, "energy_without_thermal_terms_by_ωB97M-V_kJ_per_mol": -44.0, "centre": "Ge6", "centre's_charge": 1.83, "centre's_neighbours": [{"atoms": "Ge6–O5", "group": "OH(Ge), which leaves", "length_ang": 2.563, "bond_order": 0.12, "charge": -0.82, "hydrogen_bonds_accepted": 0}, {"atoms": "Ge6–O7", "group": "OH", "length_ang": 1.767, "bond_order": 0.79, "charge": -0.86, "hydrogen_bonds_accepted": 0, "angle_from_the_leaving_atom": 79}, {"atoms": "Ge6–O8", "group": "OH", "length_ang": 1.781, "bond_order": 0.74, "charge": -0.83, "hydrogen_bonds_accepted": 1, "angle_from_the_leaving_atom": 83}, {"atoms": "Ge6–O9", "group": "OH", "length_ang": 1.763, "bond_order": 0.8, "charge": -0.85, "hydrogen_bonds_accepted": 0, "angle_from_the_leaving_atom": 78}, {"atoms": "Ge6–F10", "group": "F", "length_ang": 1.772, "bond_order": 0.6, "charge": -0.59, "hydrogen_bonds_accepted": 0, "angle_from_the_leaving_atom": 174}]}, "the products' complex"], "barrier_at_25_C_kJ_per_mol": {"ωB97M-V": 82.1, "PBE0-D3(BJ)": 76.4, "r²SCAN-D4": 77.4, "LC-ωPBE-D3(BJ)": 79.0, "ωB97M-V in C-PCM": 84.0}}, "net_reaction": {"about": "That bond's reaction with the neutral reagent, between separate molecules in the continuum with no explicit water, each at 1 mol/L but for water, which is pure. Against eight measured equilibria, ωB97M-V's net reactions are 28 kJ/mol (109%) too favourable for the four in which HF replaces a borate's OH, and 6 (47%) off on average for the rest. Against the NBS tables (Wagman et al., J. Phys. Chem. Ref. Data 11, Suppl. 2, 1982), ωB97M-V in SMD hydrates a lone HF 14 kJ/mol (43%) too weakly, and a water 4 kJ/mol (16%) too strongly, which by itself makes the side with HF too high.", "smiles": "F + [OH][Ge]([OH])([OH])[O][Ge]([OH])([OH])[OH] >> [OH][Ge]([OH])([OH])[F] + [OH][Ge]([OH])([OH])[OH]", "free_energy_at_25_C_kJ_per_mol": {"ωB97M-V": -29.3, "PBE0-D3(BJ)": -27.7, "r²SCAN-D4": -31.4, "LC-ωPBE-D3(BJ)": -28.6, "CCSD(T)": -25.0, "ωB97M-V in C-PCM": -22.6}, "energy_without_thermal_terms_by_ωB97M-V_kJ_per_mol": -16.0}, "other_saddles_or_held_points": {"about": "These are the structures' own B3LYP-D4 energies, with no thermal terms, above the reactants' complex. None is on the paths above.", "list": [{"between": ["intermediate 2", "intermediate 1"], "is_a_saddle": true, "energy_kJ_per_mol": 74.7, "changing_bonds_ang": ["O–H 1.25", "O–H 1.20"]}]}, "starts_in_the_search": 10325, "series": ["Ge–OGe(OH)₃, with OH or F on the centre, in which what changes is the number of F groups on the centre", "Ge(OH)₃ bound to a bridge or a halogen, in which what changes is the group that leaves", "M(OH)₃–OM(OH)₃, in which what changes is the element M", "Ge(OH)₃–OGe(OH)₃ with each etchant"], "structures_ang": {"the separate cluster": ["O -1.713 0.677 0.645", "Ge -0.489 -0.357 1.429", "O 0.066 0.239 2.997", "O -1.063 -1.975 1.843", "O 0.837 -0.387 0.258", "Ge 0.955 0.186 -1.424", "O 2.352 1.255 -1.607", "O -0.570 0.955 -1.904", "O 1.410 -1.136 -2.508", "H -2.595 0.633 1.051", "H 0.411 1.146 2.950", "H -1.401 -2.460 1.071", "H 2.268 2.072 -1.087", "H -1.192 0.974 -1.143", "H 0.725 -1.821 -2.571"], "the reactants' complex": ["O 0.891 0.885 3.107", "Ge 0.410 0.904 1.410", "O -0.962 2.011 1.379", "O 1.727 1.323 0.281", "O -0.046 -0.729 0.867", "Ge 0.101 -1.407 -0.761", "O 1.604 -0.909 -1.541", "O 0.119 -3.167 -0.762", "O -1.362 -0.779 -1.599", "F -2.390 1.377 -0.954", "H 1.720 0.401 3.258", "H -1.507 1.884 0.574", "H 1.939 2.271 0.253", "H 1.892 -0.051 -1.163", "H -0.752 -3.553 -0.569", "H -1.402 -0.981 -2.550", "H -1.982 0.519 -1.232"], "saddle 1": ["O -0.704 3.062 -0.056", "Ge 0.151 1.533 0.439", "O 1.684 2.066 -0.317", "O -0.164 1.675 2.200", "O -0.955 0.413 -0.506", "Ge -0.760 -1.316 -0.436", "O 0.983 -1.780 -1.111", "O -0.905 -2.228 1.054", "O -1.812 -2.164 -1.555", "F 1.098 -0.186 0.874", "H -1.626 3.064 0.240", "H 2.368 1.389 -0.198", "H 0.211 0.912 2.669", "H 1.141 -1.693 -2.073", "H -0.321 -1.867 1.744", "H -2.029 -1.645 -2.347", "H 1.642 -1.234 -0.622"], "intermediate 1": ["O 1.609 -0.553 1.220", "Ge 1.643 0.675 -0.083", "O 1.693 2.330 0.534", "O 3.092 0.597 -1.086", "O 0.219 0.293 -1.048", "Ge -1.485 -0.016 -0.616", "O -2.248 -1.444 -1.361", "O -0.857 -1.474 0.817", "O -2.156 0.877 0.771", "F -2.156 1.172 -1.808", "H 0.060 -1.281 1.150", "H 0.910 2.549 1.066", "H 3.221 -0.278 -1.487", "H -2.756 -1.178 -2.145", "H -0.832 -2.371 0.442", "H -2.032 0.393 1.602", "H 2.075 -0.291 2.032"], "saddle 2": ["O -2.406 -1.727 -0.596", "Ge -1.386 -0.808 0.517", "O -1.894 0.892 0.710", "O -1.522 -1.764 1.999", "O 0.283 -0.652 -0.036", "Ge 1.449 0.926 -0.679", "O 1.491 0.273 -2.329", "O 2.296 0.000 0.741", "O 0.350 2.216 -0.192", "F 2.861 2.002 -0.937", "H -2.430 -1.342 -1.488", "H -2.853 1.040 0.673", "H -1.041 -1.368 2.745", "H 0.854 -0.455 -2.420", "H 1.324 -0.689 0.654", "H -0.529 1.879 0.098", "H 3.151 -0.423 0.539"], "the products' complex": ["O 0.059 3.470 0.088", "Ge 0.075 1.705 0.055", "O -0.053 0.914 1.650", "O -1.274 1.307 -1.015", "O 1.615 0.981 -0.488", "Ge -0.034 -2.277 -0.147", "O -0.157 -1.914 1.572", "O -1.376 -1.597 -1.095", "O 1.464 -1.788 -0.922", "F -0.074 -4.024 -0.244", "H 0.778 3.844 0.625", "H -0.821 1.220 2.160", "H -1.376 0.334 -1.112", "H 1.949 1.381 -1.309", "H -2.248 -1.807 -0.719", "H 1.603 -0.814 -0.809", "H -0.129 -0.936 1.710"], "saddle 3": ["O 2.324 0.881 2.113", "Ge 1.838 0.184 0.577", "O 2.017 1.233 -0.822", "O 2.731 -1.329 0.537", "O 0.042 -0.175 0.628", "Ge -1.395 0.037 -0.536", "O -1.760 -1.366 -1.541", "O -0.619 1.186 -1.664", "O -2.672 0.998 0.211", "F -1.741 -1.418 1.235", "H 1.970 1.776 2.248", "H 1.146 1.337 -1.279", "H 2.587 -1.830 -0.284", "H -2.115 -2.092 -0.999", "H -0.758 0.957 -2.599", "H -3.076 0.508 0.948", "H -0.520 -0.887 1.225"], "intermediate 2": ["O -1.710 -0.948 2.342", "Ge -1.736 -0.235 0.731", "O -1.801 -1.401 -0.582", "O -3.092 0.882 0.851", "O -0.207 0.700 0.393", "Ge 1.594 0.186 -0.637", "O 1.794 1.955 -0.660", "O 2.075 -0.757 0.793", "O 0.459 -0.559 -1.808", "F 3.103 -0.226 -1.547", "H -1.079 -1.684 2.419", "H -1.028 -1.242 -1.183", "H -3.260 1.365 0.024", "H 2.644 2.194 -1.066", "H 1.422 -0.683 1.507", "H 0.939 -1.073 -2.479", "H -0.119 1.525 0.903"], "saddle 4": ["O -0.193 -2.784 1.428", "Ge 0.119 -1.046 1.552", "O -1.327 -0.071 1.811", "O 1.243 -1.011 2.917", "O 0.837 -0.369 0.053", "Ge -0.159 1.208 -1.704", "O -0.211 -0.327 -2.577", "O -1.391 1.472 -0.445", "O 1.371 2.005 -1.340", "F -0.704 2.254 -3.025", "H -0.841 -3.000 0.738", "H -1.452 0.535 1.039", "H 1.504 -0.108 3.162", "H 0.018 -1.063 -1.985", "H -2.286 1.536 -0.822", "H 1.811 1.577 -0.585", "H 1.661 -0.807 -0.219"]}, "run_times": ["search by a learned potential (OrbMol-v2) plus a model of solvation, 2 runs (15 to 17 atoms): 130 to 752 s each on 16 vCPUs (AMD EPYC, Intel Xeon).", "convergence of saddles, with the descents to their ends, by B3LYP-D4 in C-PCM water, in PySCF, 5 runs (17 atoms): 416 to 1,118 s each on 8 vCPUs (AMD EPYC, Intel Xeon).", "relaxation of the lowest candidates by B3LYP-D4 in C-PCM water, in PySCF, 5 runs (15 to 17 atoms): 270 to 798 s each on 8 vCPUs (AMD EPYC, Intel Xeon).", "vibrations by B3LYP-D4 in C-PCM water, in PySCF, 9 runs (15 to 17 atoms): 256 to 460 s each on 16 vCPUs (AMD EPYC, Intel Xeon).", "def2-TZVPD single points in PySCF, in four functionals in SMD water, and in ωB97M-V also in C-PCM and a vacuum, 13 runs (2 to 17 atoms): 11 to 604 s each on 4 vCPUs (AMD EPYC).", "search by a learned potential (OrbMol-v2) plus a model of solvation, 3 runs (2 to 9 atoms): 11 to 198 s each on 4 vCPUs (AMD EPYC, Intel Xeon).", "relaxation of the lowest candidates by B3LYP-D4 in C-PCM water, in PySCF, 3 runs (2 to 9 atoms): 12 to 87 s each on 4 vCPUs (AMD EPYC, Intel Xeon).", "vibrations by B3LYP-D4 in C-PCM water, in PySCF, 3 runs (2 to 9 atoms): 7 to 126 s each on 4 vCPUs (AMD EPYC)."]}